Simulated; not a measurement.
{"formula": "MnNiPt3", "space_group": "Cmcm", "property": "magnetic ground state among collinear orders", "method": {"name": "r²SCAN", "program": "dft", "known_error": "On metals of V to Ni other than oxides and halides in our tests, it told rightly whether a magnet has a net moment or is an antiferromagnet in 82 of 96, made strong magnets' net moments 14% too large on average, and gave moments to 13 of 22 that have no magnetic order. Its competing phases and elements may have used any of our builds. Put on one zero, their energies agreed within 0.13 meV per atom in nine of ten, but about one magnetic run in fifty ended in another state."}, "notes": ["The moments are spins alone, and a site's is that within a sphere whose radius is about 0.4 of its atom's shortest bond.", "A label such as Pt1 counts that element's sites, in the structure's order.", "The values with spin–orbit coupling rest on a further run, with no atom moved and the spins started along c. All the others leave it out.", "Plain r²SCAN's moments in the antiferromagnetic metals that we tested were about right where the measured ones are large, but 1 to 2 μB too high where those are about 2 μB or less. Plain r²SCAN also gives moments, small or large, to many metals that have no magnetic order."], "caution": "Some of these results are doubtful; see the notes after them.", "structure": {"cell": {"a": 3.879, "b": 18.789, "c": 3.88}, "sites": [["Mn", "4c", 0, 0.1521, 0.25], ["Ni", "4c", 0, 0.3483, 0.25], ["Pt", "4c", 0, 0.5543, 0.25], ["Pt", "4c", 0, 0.7503, 0.25], ["Pt", "4c", 0, 0.9433, 0.25]], "relaxed_in": "r²SCAN", "starting_structure": "a calculated one from the Alexandria database"}, "values": {"magnetic_order": "antiferromagnetic", "kind_of_order_is_decided_in_this_method": true, "net_moment_μB_per_formula_unit": 0.0, "site_moments_μB": {"Mn": [3.9, -3.9], "Ni": [1.04, -1.04], "Pt1": [0.16, -0.16], "Pt3": [0.19, -0.19]}, "with_spin_orbit": {"sizes_of_spin_moments_μB": {"Mn": 3.88, "Ni": 1.01, "Pt": {"from": 0.01, "to": 0.18}}}, "without_it_on_the_same_k_points": {"sizes_of_spin_moments_μB": {"Mn": 3.89, "Ni": 1.03, "Pt": {"from": 0.01, "to": 0.19}}}, "list_of_orders": [{"order": "the ground state's order (spins opposed in none of the Mn–Mn pairs at 3.89 Å, all at 4.61 Å and all at 6.02 Å)", "energy_meV_per_magnetic_atom": -57}, {"order": "spins opposed in none of the Mn–Mn pairs at 3.89 Å, all at 4.61 Å and none at 6.02 Å", "energy_meV_per_magnetic_atom": -54}, {"order": "spins opposed in all of the Mn–Mn pairs at 3.89 Å, half at 4.61 Å and half at 6.02 Å", "energy_meV_per_magnetic_atom": -4.0}, {"order": "parallel spins", "energy_meV_per_magnetic_atom": 0}]}, "ground_state": {"method": "r²SCAN", "program": "dft", "energy_above_hull_meV_per_atom": 20}, "notes_on_the_results": {"notes": ["By their coarse meshes of k-points, the list's energies can be several meV off.", "Spins are parallel out to 2.74 Å, and opposed in all of the Mn–Ni pairs at 3.69 Å and in none of the Mn–Mn pairs at 3.88 Å. The spins form alternating (010) layers, 3.7 to 5.7 Å apart.", "This is the lowest state found from nine collinear starts. The list's distances and energies, per Mn or Ni atom, are from rougher runs with fewer k-points, on the structure relaxed from parallel spins. With the two compared states relaxed and with the full k-points, this state lies 56 meV per Mn or Ni atom below parallel spins. The list leaves out further states, from +10.2 up."]}}